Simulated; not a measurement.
{"formula": "BaSnF6", "space_group": "R-3", "property": "dielectric response", "method": {"name": "r²SCAN perturbation theory, at 0 K", "program": "dft", "known_error": "In our tests against measurements, in r²SCAN, electronic permittivities of main-group and closed-shell compounds were typically 4% too high (65 crystals), and static ones under 20 were 4% off (85, mostly measured at room temperature)."}, "notes": ["The indices and the reflectance, at normal incidence, hold well below the gap and above the vibrations, and the polarisability is by Clausius and Mossotti's relation. A single permittivity is a mean over directions, and the single index and the reflectance follow from the mean electronic permittivity. The principal indices are listed lowest first, and the birefringence is their spread.", "Tensors have x along a and y in the plane of a and b, and a Born tensor is that of the atom at its site's listed position, with a row for each direction of the field.", "The listed frequencies are harmonic, at Γ and transverse, with each degenerate set given once. Stability away from Γ wasn't calculated.", "The values leave out spin–orbit coupling.", "The remaining notes are on the crystal's structure and ground state.", "The gap of a halide in r²SCAN is typically 25 to 35% too narrow, by our tests."], "values": {"static_permittivity": 8.59, "electronic_permittivity": 2.33, "ionic_permittivity": 6.27, "refractive_index": 1.53, "principal_refractive_indices": [1.515, 1.515, 1.545], "birefringence": 0.03, "reflectance_below_the_gap": 0.043, "electronic_polarisability_Å3_per_formula_unit": 8.56, "static_permittivity_tensor": [[8.64, 0, 0], [0, 8.64, 0], [0, 0, 8.5]], "electronic_permittivity_tensor": [[2.3, 0, 0], [0, 2.3, 0], [0, 0, 2.39]], "born_charges_e": [{"site": "Ba", "mean": 2.72, "tensor": [[2.75, -0.06, 0], [0.06, 2.75, 0], [0, 0, 2.66]]}, {"site": "Sn", "mean": 3.74, "tensor": [[3.62, 0.09, 0], [-0.09, 3.62, 0], [0, 0, 3.98]]}, {"site": "F", "mean": -1.08, "tensor": [[-0.75, 0.06, 0.06], [0.07, -1.37, -0.21], [0.04, -0.2, -1.11]]}], "infrared_active_frequencies_cm-1": [97, 110, 191, 192, 218, 263, 531, 551], "permittivity_that_each_adds": [2.91, 1.56, 0.44, 0.0, 0.57, 0.35, 0.31, 0.13], "other_optical_frequencies_cm-1": [102, 146, 249, 272, 475, 575], "highest_polar_longitudinal_frequency_cm-1": 602}, "structure": {"cell": {"a": 7.405, "c": 7.383}, "sites": [["Ba", "3a", 0, 0, 0], ["Sn", "3b", 0, 0, 0.5], ["F", "18f", 0.0668, 0.2346, 0.6656]], "relaxed_in": "r²SCAN", "starting_structure": "a calculated one from the Materials Project"}, "ground_state": {"method": "r²SCAN", "program": "dft", "energy_above_hull_meV_per_atom": 0, "magnetic_order": "none"}, "notes_on_the_results": {"notes": ["Of the 6.27 that the ions add to the mean permittivity, 2.91 comes from the vibration at 97 cm⁻¹ (kinetic energy 62% Ba, 21% F and 17% Sn), 1.56 from that at 110 cm⁻¹ (61% Ba, 28% F and 11% Sn) and 0.57 from that at 218 cm⁻¹ (81% F and 19% Sn). The polar vibrations' mean frequency, weighted by what each adds and taken over inverse squares, is 116 cm⁻¹.", "The lowest optical vibration's kinetic energy is 62% Ba, 21% F and 17% Sn, and the highest one's 100% F.", "The structure's symmetry forbids piezoelectricity."]}, "run_times": {"this_property": ["r²SCAN DFPT Γ-point phonons, permittivity and Born charges with their ground state (8 atoms, 81 k-points): 71 s on 16 vCPUs (Intel Xeon)."]}}